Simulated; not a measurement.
{"formula": "C26H24CoN10O4S4", "space_group": "P-1", "property": "refractive index and optical absorption", "method": {"name": "r²SCAN+rVV10 by independent particles, moved to HSE06's gap, without excitons, local fields, phonons or spin–orbit coupling", "program": "dft", "known_error": "We have no test on magnets, and in our tests on 54 other crystals with direct gaps over 1.2 eV, it missed the refractive index measured below the gap by 3% on average."}, "notes": ["The onsets share the error of HSE06's gap. In our tests on 44 magnetic insulators of 3d metals, HSE06 missed the measured gap, mostly an edge of absorption, by 0.7 eV on average, and was usually too wide.", "Coordinates of k are in the reciprocal axes of the conventional cell.", "The remaining notes are on the crystal's structure and ground state.", "Without a U, the gap in r²SCAN+rVV10 of a compound with moments on an open d shell can be several times too narrow.", "r²SCAN+rVV10 can choose the wrong magnetic order, or give one to a crystal that really has none."], "caution": "Some of these results are doubtful; see the notes after them.", "values": {"refractive_index_at_long_wavelengths": 1.89, "electronic_permittivity": 3.58, "refractive_index_at_589_nm": 2.05, "refractive_index_at_589_nm_by_polarisation": {"at 45° from b": 1.66, "at 24° from a": 2.02, "at 23° from c": 2.41}, "birefringence_at_long_wavelengths": 0.456, "birefringence_at_589_nm": 0.75, "abbe_number": null, "onset_of_direct_absorption_at_1_per_μm_eV": 2.19, "onset_above_band_gap_eV": 0.05, "onset_of_direct_absorption_at_10_per_μm_eV": 4.1, "direct_absorption_at_589_nm_per_μm": 0, "efficiency_of_an_ideal_solar_cell_0.5_μm_thick_by_direct_absorption_percent": 13.8}, "structure": {"cell": {"a": 6.898, "b": 8.114, "c": 14.703, "alpha": 107.14, "beta": 92.63, "gamma": 112.62}, "sites": [["Co", "1a", 0, 0, 0], ["C", "2i", 0.0412, 0.9295, 0.1909], ["C", "2i", 0.0144, 0.116, 0.7276], ["C", "2i", 0.0828, 0.658, 0.6373], ["C", "2i", 0.2084, 0.704, 0.5699], ["C", "2i", 0.2322, 0.7295, 0.9794], ["C", "2i", 0.2216, 0.1507, 0.7101], ["C", "2i", 0.291, 0.0875, 0.8545], ["C", "2i", 0.2861, 0.1939, 0.6241], ["C", "2i", 0.3509, 0.6425, 0.7271], ["C", "2i", 0.3623, 0.1379, 0.7761], ["C", "2i", 0.4154, 0.7145, 0.5815], ["C", "2i", 0.4504, 0.2511, 0.4905], ["C", "2i", 0.4887, 0.6872, 0.6638], ["O", "2i", 0.1616, 0.5357, 0.1899], ["O", "2i", 0.2533, 0.2475, 0.0932], ["N", "2i", 0.093, 0.0547, 0.8715], ["N", "2i", 0.1497, 0.6247, 0.7138], ["N", "2i", 0.1631, 0.2101, 0.5593], ["N", "2i", 0.1945, 0.8633, 0.9925], ["N", "2i", 0.2558, 0.2429, 0.4843], ["H", "2i", 0.0792, 0.3533, 0.372], ["H", "2i", 0.0996, 0.8746, 0.3213], ["H", "2i", 0.0406, 0.4763, 0.221], ["H", "2i", 0.0956, 0.5562, 0.1372], ["H", "2i", 0.1415, 0.7281, 0.5094], ["H", "2i", 0.199, 0.9555, 0.1736], ["H", "2i", 0.2176, 0.355, 0.1269], ["H", "2i", 0.3817, 0.3026, 0.0675], ["H", "2i", 0.3937, 0.0705, 0.9056], ["H", "2i", 0.4022, 0.6177, 0.7908], ["H", "2i", 0.3506, 0.3018, 0.3223], ["H", "2i", 0.5269, 0.1697, 0.7681], ["S", "2i", 0.2827, 0.544, 0.9623], ["S", "2i", 0.4656, 0.7781, 0.4052]], "relaxed_in": "r²SCAN+rVV10", "starting_structure": "a measured one from the Crystallography Open Database"}, "ground_state": {"method": "r²SCAN+rVV10", "program": "dft", "energy_above_hull_meV_per_atom": 237, "magnetic_order": "ferromagnetic", "kind_of_order_is_decided_in_this_method": false}, "notes_on_the_results": {"notes": ["Every transition is moved up by 1.32 eV, which makes the least direct gap 2.19 eV, as in HSE06. The band gap in HSE06 is 2.14 eV, and without a phonon or the flip of a spin nothing is absorbed between the two.", "The transition across r²SCAN+rVV10's least direct gap, at a point near k = (0.29, 0.27, −0.78), is weak: its Kane energy 2|p|²/m is 0.04 eV, as a mean over polarisations. The first transition at that point whose mean Kane energy is 1 eV or more lies 2.09 eV higher.", "Some polarisation reaches 1 per μm at 2.19 eV, but from 2.75 to 3.10 eV none does, and only at 3.51 eV do they all. The first polarisation lies at 20° from c and the last nearly perpendicular to the ac plane, 72° apart. In between, the strongest absorption falls back to 0.17 per μm, at 2.84 eV.", "Up to 9 eV, the mean ε₂, smoothed by 0.1 eV, has 5 peaks, of which the lowest in energy and the most prominent are 0.79 at 2.4 eV, 4.3 at 4.5 eV, 4.4 at 6.8 eV and 4.0 at 7.5 eV.", "The mean index doesn't rise from 656 nm to 486, where it is 1.98 and 1.83, so it has no Abbe number.", "Sunlight (AM1.5G) offers 11.6 mA/cm² above the band gap of 2.14 eV, of which a film 500 nm thick on a mirror, with no reflection at its front, absorbs 8.2. With only the radiative loss of a perfect absorber with that gap, a film's efficiency would be 13.8%. That is as uncertain as the absorption near the edge.", "The shift exceeds the gap that it corrects, so the strength of the absorption near the edge is uncertain. Where that absorption is strong, the index is uncertain too, even at long wavelengths. In a magnet one shift for all transitions is crude, and those within an ion's own shell, which colour many such crystals, are missing.", "A weaker band lies below the main absorption, and the onset at 1 per μm may be either's.", "The remaining notes are on the crystal's structure and ground state.", "Its volume ends 7% smaller than in the measured structure from which it began. The calculation leaves out thermal and zero-point expansion.", "The magnetic order is undecided, since the lowest states are too close to rank with confidence.", "With one of its ions in another spin state, the crystal lies lower than in the state to which the values belong."]}, "run_times": {"this_property": ["HSE06 single point with band energies (69 atoms, 12 k-points, bands at 8 k-points, spin-polarised): 4.1 min on 32 vCPUs (Intel Xeon).", "r²SCAN+rVV10 single point with independent-particle optics (69 atoms, 72 k-points, 298 bands, k·p interpolation between the k-points, spin-polarised): 9.8 min on 16 vCPUs (Intel Xeon).", "r²SCAN+rVV10 single point with independent-particle optics (69 atoms, 72 k-points, 1 k-point for the optics, 88 empty bands, spin-polarised): 8.4 min on 16 vCPUs (Intel Xeon).", "Together these used 7.0 vCPU-hours."]}}